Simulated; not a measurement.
{"formula": "Sc6InS3", "space_group": "P2_1/m", "property": "surface energy and work function", "of": {"face": "(0 0 1)", "terminations": ["In, with Sc at 0.85 Å beneath it as cut", "Sc, with S at 1.01 Å beneath it as cut"]}, "method": {"name": "r²SCAN on a slab", "program": "dft", "known_error": "In our r²SCAN tests on four faces of Fe and Ni, work functions were 0.25 to 1.0 eV too low, and Fe's mean surface energy matched measurement; other magnets' are untested."}, "notes": ["The slab was started in the crystal's magnetic order, and no other was tried at the face.", "The surface stress is rough: in our test on one face of a metal, it went from 0.8 to 1.9 N/m with the mesh and the thickness.", "The slab's two sides differ, so its energy and stress are their means, and any pair of numbers is in the order of the terminations.", "The slab is bare and stoichiometric. A learned potential (PET-OMat) chose its cut and starting positions, from which r²SCAN relaxed it, with its middle held. A reconstruction may have been missed, and no other thickness was tried."], "caution": "The crystal's structure or ground state is in some doubt; see the notes after the results.", "values": {"mean_surface_energy_J_per_m2": 1.16, "work_function_eV": [3.77, 2.97], "mean_tensile_surface_stress_averaged_over_directions_N_per_m": 0.5, "outer_atoms_move_out_from_slab_middle_A": [{"In": -0.15}, {"Sc": -0.13}]}, "structure": {"cell": {"a": 10.609, "b": 3.551, "c": 11.287, "beta": 103.66}, "sites": [["Sc", "2e", 0.0284, 0.25, 0.1386], ["Sc", "2e", 0.1997, 0.25, 0.7455], ["Sc", "2e", 0.3153, 0.25, 0.2751], ["Sc", "2e", 0.4169, 0.25, 0.594], ["Sc", "2e", 0.6845, 0.25, 0.9668], ["Sc", "2e", 0.8733, 0.25, 0.5413], ["In", "2e", 0.551, 0.25, 0.1765], ["S", "2e", 0.1378, 0.25, 0.9531], ["S", "2e", 0.6458, 0.25, 0.5657], ["S", "2e", 0.9673, 0.25, 0.3497]], "relaxed_in": "r²SCAN", "starting_structure": "a calculated one from the Alexandria database", "slab": {"atoms": 40, "thickness_A": 11.0, "surface_cell": {"a": 3.55, "b": 21.22, "gamma": 90.0}}}, "ground_state": {"method": "r²SCAN", "program": "dft", "energy_above_hull_meV_per_atom": 94, "magnetic_order": "antiferromagnetic", "kind_of_order_is_decided_in_this_method": false}, "notes_on_the_results": {"notes": ["The cut breaks 18.6 Sc–Sc (3.07 to 3.65 Å), 8.0 Sc–In (3.03 to 3.18 Å) and 5.3 Sc–S (2.58 to 2.61 Å) bonds per nm², for the two new faces together.", "Another cut of this face gives 1.19 J/m².", "The remaining notes are on the crystal's structure and ground state.", "The magnetic order is undecided, since the lowest states are too close to rank with confidence. DFT often gives a metal weak moments that the real one lacks, so this one's may not be real."]}, "run_times": {"this_property": ["The learned potential PET-OMat, first guess at the structure, which DFT may not use (40 atoms): 9 s on 4 vCPUs (Intel Xeon).", "The learned potential PET-OMat, screening and relaxations of candidate slabs, 5 runs: from 2.0 min (at most 96 atoms, 1 face) to 3.6 min (at most 144 atoms, 4 faces) on 16 vCPUs, summing to 14 min.", "r²SCAN relaxation in a fixed cell, 5 runs (spin-polarised, cell with vacuum): from 3.6 min (40 atoms, 22 k-points, 5 steps) to 17 min (80 atoms, 22 k-points, 7 steps) on 16 vCPUs, summing to 38 min.", "r²SCAN single point, 8 runs (spin-polarised): from 3.9 min (40 atoms, 336 k-points) to 14 min (80 atoms, 32 k-points, cell with vacuum) on 16 vCPUs, summing to 57 min.", "Together these used 29 vCPU-hours.", "These runs were for 5 cuts of its faces together."]}}